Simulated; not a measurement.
{"property": "capture of carriers at a defect's level", "host": "β-Ga₂O₃", "formula": "Ga2O3", "space_group": "C2/m", "defect": "Hf on a site of Ga next to Li on a site of Ga", "symbol": "Hf_Ga–Li_Ga", "level": "(+1/0)", "lies_on": "site 2 of Ga's 2 kinds (6 O at a mean 2.00 Å in the crystal) and site 2 of Ga's 2 kinds (6 O at a mean 2.00 Å in the crystal)", "method": "Every value is calculated by DFT, and not measured, in our plane-wave PAW DFT code. Each is under its method's name: the screened hybrid HSE06; DD-r²SCAN, which is r²SCAN with a share of 1/ε∞ = 0.265 of unscreened exact exchange; the middle-range hybrid HISS; or plain r²SCAN, whose gap is too narrow. The cell has 170 sites, on r²SCAN's lattice, with one mean-value k-point and smooth cutoffs centred on 510 eV (HSE06 and HISS) and 540 eV (DD-r²SCAN and r²SCAN). Each charge's start came from a search of many sites, shapes and spins in r²SCAN and HSE06, on an earlier build. HSE06 relaxed those starts. To find two states that a downhill path joins, one charge's structure is then given the other charge and relaxed. Each method relaxed both states at those spins, and followed each along the line through the minima, with closed shells kept unpolarised. Lower electronic states were searched for at both minima's structures, and not at the other points. The points take a looser SCF tolerance than the default, which moved a test's energy by under 0.2 meV. Where the carrier leaves its orbital on the defect, the difference of the two curves is extended as a straight line. Levels have Kumagai and Oba's correction (Phys. Rev. B 89, 195205), and count from that method's own band edges. The ions beyond the cell are added, as a second vibration that a point charge displaces, to the relaxation energies, Huang–Rhys factors, light, barriers and cross-sections. Cross-sections follow Alkauskas, Yan and Van de Walle (Phys. Rev. B 90, 075202), on each method's anharmonic curves. All take HSE06's electron–phonon coupling with the bands within 26 meV of the edge, uncorrected for the cell's charge, and a point charge's Sommerfeld factor at HSE06's harmonic mean mass. That analysis is by our own code. There is no spin–orbit coupling, dispersion term, vibrational entropy or narrowing of the gap by vibrations.", "lab_check": {"result": "This kind missed most of the marks that were set before it was compared with measurements. Only its levels passed. The figures are HSE06's, mostly for Si, Ge and GaN, and no gate oxide or silicon nitride was checked.", "levels": "Passed in HSE06 and DD-r²SCAN, and missed in the other two. 55 of 57 were found, and missed by 0.13 eV on average (10% of the gap), and by up to 0.67. DD-r²SCAN's missed by 0.13, HISS's by 0.18 and r²SCAN's by 0.28. Differences within a host missed by 0.14 eV, which is 90% of their mean size, though those over 0.2 eV had the right sign in 93% of pairs. The only three in oxides (Ga₂O₃ and ZnO) were all about 0.4 eV too shallow (34 to 71% of their depth). HSE06's gaps of GaN and AlN are 8% too narrow, and the other hybrids' 5 to 16% too wide. Oxides' gaps may be further off.", "relaxation_energies": "Missed. 20 were too large by 0.17 eV on average (53% of the measured mean), as an offset and not a factor, and the other hybrids' were larger still. In GaN about 0.07 eV of that comes from how the measured ones are defined. Changes within a host were good to 28%, and those over 0.1 eV had the right sign in 96% of pairs. Ten phonon energies were 37% too low, largely as they leave out the ions beyond the cell.", "light": "Missed. All 16 energies were too low, by 0.45 eV on average (17%; DD-r²SCAN's missed by 12% and HISS's by 11%) and by up to 1.3 in ZnO, though changes over 0.2 eV within a host all had the right sign. Ten widths in GaN were within 11% on average, but their order was unreliable.", "cross_sections": "Missed badly. 30 of 44 got a value. The 16 that release under three times their relaxation energy were off by a median factor of 10, and by up to 10⁵. The other 14 were off by a median factor of about 6,000, and by up to 10¹⁰ or more, nearly all too low, as were all 7 at attractive centres.", "barriers": "Missed. The cross-sections' own had a value for only 11, which missed by 0.02 eV on average, or as much as their size. Of the 16 classical barriers on the curves, 8 were under 0.1 eV, and the rest were 0.12 to 2.3 eV. So a high barrier or a small cross-section here doesn't show that the real capture is slow."}, "known_error": "A random sample, of 69 levels of 25 defects, was repeated in HSE06 in a cell about twice as large, at one k-point. In gaps over 2 eV the levels moved by 0.3% of the gap on average, the relaxation energies by 1.5% of their mean and the barriers by 5% of theirs. In narrower gaps those were 1.3%, 7% and 27%, the last mostly in a few cases. Cross-sections typically moved under twofold, but at worst by over 10⁵ (in Ge). By the later, fuller set of those repeats, about one in nine distances between the minima, and one in seven Huang–Rhys factors, moved by 10% or more. Searching 26 crossings in all coordinates changed their barriers by about 20% of their mean, and lowered 5 by over 0.1 eV. In a small cell, VASP's HSE06 repeated 172 sums of the two relaxation energies to 0.3% of their mean in the wider gaps, and to 0.5% in the narrower. In one more it ended in another electronic state, and was 55% higher. A barrier that rests on an extended curve is rough. Searching 61 defects again, with three times the random moves, found a lower state at 7 of their 183 stable charges (4%).", "definitions": "Q is the mass-weighted distance along the straight line from the higher charge's minimum (x = 0) to the lower's (x = 1). A charge's relaxation energy is its energy at the other's structure above its own minimum. Its phonon energy is from the cell's curvature along Q about that minimum, and its Huang–Rhys factor counts the phonons in its relaxation. A barrier on the curves is the least classical energy at which the two states meet, with the carrier at its band's edge. Tunnelling or a crossing off the line can make a real activation energy far lower, and a repulsive centre's field adds to it. Marcus's is (released − λ)²/4λ, for the mean relaxation energy λ, where the two are within twofold. A capture is inverted if it releases more than the final charge's relaxation energy. Light's energies are vertical ones, between the level and that band's edge. They're given where they lie in the gap and both charges keep the carrier on the defect, and don't show that it glows. A width is at half height, for a Gaussian. It takes one vibration along the line for all those in the cell, and so is narrower than they would give wherever soft and stiff ones both take part. A cross-section is for direct capture by many phonons alone, into one final structure, and is the coefficient over √(3kT/m), with the density-of-states mass. It leaves out capture through excited or hydrogen-like states, other vibrations, Auger capture and light, so a real one can be far larger. The carrier is taken to be in its band, though many oxides trap holes by themselves. A host's atom between the sites, with an empty site beside it, has sometimes just swung aside by about 1 Å, with its bonds whole. A small v is a vacancy.", "notes_with_values_in_HSE06_unless_they_name_another_method": ["In this host HSE06 traps a hole with no defect, about 0.24 eV from its band's edge. So a defect binds one only by as much as its level is deeper than that.", "Some of these results are doubtful; see the notes after them."], "band_gap_eV": {"HSE06": 4.21, "DD-r²SCAN": 5.54, "HISS": 5.39, "r²SCAN": 3.02}, "level_above_valence_band_eV": {"HSE06": 0.7, "DD-r²SCAN": 1.47, "HISS": 1.28, "r²SCAN": -0.02}, "distance_between_the_minima_u½Å": {"HSE06": 2.41, "DD-r²SCAN": 2.55, "HISS": 2.59, "r²SCAN": 1.72}, "longest_move_of_an_atom_Å": {"HSE06": 0.22, "DD-r²SCAN": 0.18, "HISS": 0.19, "r²SCAN": 0.15}, "part_of_each_relaxation_energy_from_ions_beyond_the_cell_eV": 0.3, "states": [{"charge": 1, "net_spin_μB": 2, "structure_in_HSE06": "One Hf lies on a 6-fold site of Ga, with 6 O at 1.94 to 2.23 Å. One Li lies on a 6-fold site of Ga, with 6 O at 1.96 to 2.17 Å. Those two atoms are 2.98 Å apart.", "relaxation_is_a_rough_one_from_an_extended_curve_in": "HSE06 and r²SCAN", "relaxation_energy_eV": {"HSE06": 1.02, "DD-r²SCAN": 1.2, "HISS": 1.28, "r²SCAN": 0.48}, "phonon_energy_meV": {"HSE06": 34, "DD-r²SCAN": 34, "HISS": 34, "r²SCAN": 24}, "Huang_Rhys_factor": {"HSE06": 25.0, "DD-r²SCAN": 30.0, "HISS": 32.0, "r²SCAN": 11.0}}, {"charge": 0, "net_spin_μB": 1, "structure_in_HSE06": "One Hf lies on a 6-fold site of Ga, with 6 O at 1.93 to 2.24 Å. One Li lies on a 6-fold site of Ga, with 6 O at 1.98 to 2.15 Å. Those two atoms are 2.97 Å apart.", "relaxation_energy_eV": {"HSE06": 1.14, "DD-r²SCAN": 1.35, "HISS": 1.41, "r²SCAN": 0.63}, "phonon_energy_meV": {"HSE06": 37, "DD-r²SCAN": 39, "HISS": 40, "r²SCAN": 29}, "Huang_Rhys_factor": {"HSE06": 26.0, "DD-r²SCAN": 31.0, "HISS": 32.0, "r²SCAN": 15.0}}], "electron_capture": {"reaction": "Hf_Ga–Li_Ga(+1) + e⁻ → Hf_Ga–Li_Ga(0)", "centre": "attractive", "energy_released_eV": {"HSE06": 3.51, "DD-r²SCAN": 4.07, "HISS": 4.11, "r²SCAN": 3.04}, "barrier_rests_on_an_extended_curve_in": "HSE06, DD-r²SCAN, HISS and r²SCAN", "Marcus's_barrier_eV": {"HSE06": 1.37, "DD-r²SCAN": 1.53, "HISS": 1.42, "r²SCAN": "over 2.5"}, "emitted_light_eV": {"HSE06": 2.37, "DD-r²SCAN": 2.72, "HISS": 2.7, "r²SCAN": 2.41}, "its_width_at_0_K_eV": {"HSE06": 0.5, "DD-r²SCAN": 0.58, "HISS": 0.6, "r²SCAN": 0.46}, "absorbed_light_that_frees_the_carrier_eV": {"DD-r²SCAN": 5.27, "HISS": 5.39}, "doubts_on_the_cross_section": "In HSE06 the capture releases over three times its relaxation energy, where one vibration gives far too little, and other routes usually take over. An attractive centre often captures much faster through its hydrogen-like states.", "direct_multiphonon_cross_section_at_300_K_cm²": {"HSE06": "under 1e-24", "DD-r²SCAN": "under 1e-24", "HISS": "under 1e-24", "r²SCAN": "under 1e-24"}, "in_HSE06": {"coupling_eV_per_u½Å": 0.0082, "coupling_taken_at": "Hf_Ga–Li_Ga(+1)", "Sommerfeld_factor_at_300_K": 7.7}}, "hole_capture": {"reaction": "Hf_Ga–Li_Ga(0) + h⁺ → Hf_Ga–Li_Ga(+1)", "centre": "neutral", "energy_released_eV": {"HSE06": 0.7, "DD-r²SCAN": 1.47, "HISS": 1.28, "r²SCAN": -0.02}, "barrier_rests_on_an_extended_curve_in": "HSE06, DD-r²SCAN and r²SCAN", "barrier_on_the_curves_eV": {"HSE06": 0.03, "DD-r²SCAN": 0.02, "HISS": 0.0}, "Marcus's_barrier_eV": {"HSE06": 0.03, "DD-r²SCAN": 0.01, "HISS": 0.0, "r²SCAN": 0.15}, "emitted_light_eV": {"DD-r²SCAN": 0.27}, "absorbed_light_that_frees_the_carrier_eV": {"HSE06": 1.84, "DD-r²SCAN": 2.82, "HISS": 2.69, "r²SCAN": 0.61}, "direct_multiphonon_cross_section_at_300_K_cm²": {"HSE06": 5e-16, "DD-r²SCAN": 9.9e-16, "HISS": 1.5e-15, "r²SCAN": 4e-18}, "its_range_among_the_hybrids_in_decades": 0.5, "in_HSE06": {"coupling_eV_per_u½Å": 0.0073, "coupling_taken_at": "Hf_Ga–Li_Ga(+1)", "Sommerfeld_factor_at_300_K": 1.0, "coefficient_at_300_K_cm³_per_s": 3e-09, "cross_section_cm²": {"150 K": 6.6e-16, "450 K": 4.2e-16}, "its_activation_energy_near_300_K_eV": -0.01}}, "agreement_between_methods": {"the_level_lies": {"in the gap's lower half": "HSE06, DD-r²SCAN and HISS", "outside the gap": "r²SCAN"}, "the_lower_barrier_on_the_curves_is": {"the hole's": "HSE06, DD-r²SCAN, HISS and r²SCAN"}, "the_electron's_capture_is": {"inverted": "HSE06, DD-r²SCAN, HISS and r²SCAN"}, "the_hole's_capture_is": {"not inverted": "HSE06 and r²SCAN", "inverted": "DD-r²SCAN and HISS"}, "range_of_λ_among_the_hybrids_as_percent_of_its_mean": 22}, "atoms_in_HSE06": {"orbital_that_takes_the_carrier": "By Löwdin's projections at x = 0.5 and one k-point, which can make like atoms differ, it has 63% on O9 (mostly p) and 14% on O11 (mostly p), and 4% on the half of the atoms that is furthest from the defect.", "bonds_and_near_distances_that_change_most_Å_from_+1_to_0": ["O9–O11 2.52 → 2.86", "O9–Li1 2.167 → 1.975", "Ga1–O9 1.918 → 1.805", "O9–Ga2 1.911 → 1.799", "O2–Li1 1.962 → 2.074", "O1–Li1 2.072 → 2.148", "O11–Ga3 1.987 → 1.936"], "columns": "atom | place at x = 0, in Å from the defect's middle | move to x = 1, in Å | moments at x = 0 and 1, in μB | Bader charges likewise", "nearest_atoms": ["Hf1 | -0.07 1.49 -0.08 | 0.00 -0.01 0.00 | 0.00 0.00 | 2.76 2.75", "Li1 | 0.07 -1.49 0.08 | -0.14 0.00 0.00 | 0.01 0.01 | 0.90 0.90", "O1 | 0.33 0.04 -1.30 | 0.05 0.04 -0.03 | 0.01 0.00 | -1.34 -1.34", "O2 | 1.92 -1.47 0.73 | -0.03 0.00 0.00 | 0.00 0.00 | -1.36 -1.36", "O3 | -2.10 1.57 -0.39 | 0.01 -0.01 -0.01 | 0.00 0.00 | -1.36 -1.36", "O4 | 0.26 3.16 -1.23 | 0.00 0.00 0.00 | 0.00 0.00 | -1.36 -1.36", "O5 | -0.19 0.13 1.47 | -0.01 0.01 0.01 | 0.00 0.00 | -1.37 -1.38", "O6 | -0.20 -3.12 1.38 | -0.01 -0.01 0.03 | 0.01 0.01 | -1.35 -1.35", "O7 | 1.91 1.60 0.65 | 0.00 0.01 0.00 | 0.00 0.00 | -1.37 -1.38", "O8 | 0.28 -3.09 -1.28 | 0.00 0.01 0.00 | 0.85 0.84 | -0.77 -0.78", "O9 | -2.06 -1.46 -0.31 | 0.07 -0.02 -0.11 | 0.75 0.03 | -0.83 -1.33", "O10 | -0.23 3.15 1.40 | 0.00 0.01 0.00 | 0.00 0.00 | -1.37 -1.38", "O11 | -2.50 -1.47 2.17 | -0.04 0.00 0.22 | 0.16 0.00 | -1.25 -1.34", "Ga1 | -3.14 0.09 -0.68 | 0.11 -0.11 0.00 | 0.01 0.00 | 1.98 1.97", "O12 | -1.20 -1.49 -3.18 | 0.02 0.01 -0.10 | 0.03 0.01 | -1.32 -1.33", "Ga2 | -3.05 -3.06 -0.66 | 0.09 0.09 0.01 | 0.01 0.00 | 1.97 1.96", "Ga3 | -4.49 -1.47 2.06 | 0.03 0.00 -0.01 | 0.00 0.00 | 2.05 2.05"]}, "curves_in_HSE06": {"columns": "x | Q in u½Å | the cell's energy in eV above its own minimum, of Hf_Ga–Li_Ga(+1) | of Hf_Ga–Li_Ga(0). Brackets mark a point that the curve leaves out, as one charge's electrons are changing their state there or before it, and a dash one that wasn't obtained.", "points": ["-1.75 | -4.20 | 2.618 | –", "-1.30 | -3.13 | 1.412 | –", "-0.86 | -2.08 | 0.608 | (2.064)", "-0.43 | -1.04 | 0.147 | (1.410)", "0.00 | 0.00 | 0.000 | 0.842", "0.25 | 0.60 | 0.048 | 0.507", "0.50 | 1.20 | 0.188 | 0.233", "0.75 | 1.81 | 0.408 | 0.059", "1.00 | 2.41 | (0.677) | 0.000", "1.38 | 3.33 | (0.948) | 0.147", "1.78 | 4.27 | – | 0.608", "2.17 | 5.22 | – | 1.409", "2.57 | 6.19 | – | 2.611"]}, "host_crystal": {"primitive_cell_Å": ["0.0000 3.0398 0.0000", "-1.3888 0.0000 5.6410", "6.1283 -1.5199 0.0022"], "supercell_matrix": [[-2, -2, -1], [-4, 1, 0], [1, -1, -2]], "nearest_image_Å": 12.6, "means_over_directions_in_r²SCAN": {"optical_permittivity": 3.78, "static_permittivity": 11.0, "mean_longitudinal_optical_phonon_meV": 80}, "masses_of_one_band_and_valley_in_HSE06": {"electron": {"density_of_states": 0.27, "harmonic_mean": 0.27}, "hole": {"density_of_states": 3.7, "harmonic_mean": 3.6}}}, "notes_on_the_results": {"notes_with_values_in_HSE06_unless_they_name_another_method": ["This Hf_Ga–Li_Ga(+1) lies 0.16 eV above the lowest that was found at that charge, which lies on site 1 of Ga's 2 kinds (4 O at a mean 1.84 Å in the crystal) and site 2 of Ga's 2 kinds (6 O at a mean 2.00 Å in the crystal). The level between the two charges' lowest states, which needs a change of site, is at 0.86 eV from the valence band's edge.", "In r²SCAN the level lies outside the gap, so one of the two charges would give up its carrier to a band."]}, "run_times": ["HSE06 relaxation and search for lower electronic states in our DFT code, 4 runs (170 atoms): 45 to 63 s each on one H100.", "HSE06 in our DFT code: both charges' relaxations, the points of both curves, and the searches for lower electronic states (170 atoms): 321 s on one H100.", "HSE06 relaxation of the perfect supercell, and band edges in the primitive cell, in our DFT code (170 atoms): 19 s on one H200.", "HSE06 electron–phonon couplings with the band edges in our DFT code (170 atoms): 232 s on one H100.", "DD-r²SCAN in our DFT code: both charges' relaxations, the points of both curves, and the searches for lower electronic states (170 atoms): 485 s on one H100.", "DD-r²SCAN relaxation of the perfect supercell, and band edges in the primitive cell, in our DFT code (170 atoms): 17 s on one H200.", "HISS in our DFT code: both charges' relaxations, the points of both curves, and the searches for lower electronic states (170 atoms): 448 s on one H100.", "HISS relaxation of the perfect supercell, and band edges in the primitive cell, in our DFT code (170 atoms): 51 s on one H200.", "r²SCAN in our DFT code: both charges' relaxations, the points of both curves, and the searches for lower electronic states (170 atoms): 1,595 s on 32 vCPUs (AMD EPYC 9755).", "r²SCAN relaxation of the perfect supercell, and band edges in the primitive cell, in our DFT code (170 atoms): 20 s on 32 vCPUs (AMD EPYC)."]}